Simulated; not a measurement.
{"formula": "Ti2Mn2Ir2GaAl", "space_group": "C222", "property": "Mössbauer parameters", "of": {"nucleus": "193Ir"}, "method": {"name": "r²SCAN", "program": "dft", "known_error": "These runs use the DFT code's usual PAW data, as the ground state did."}, "notes": ["The hyperfine field rests on the calculated magnetic order, leaves out its orbital and dipolar parts, which can be as large, and isn't given as a value. It has hardly been tested at this nucleus, and may be several times off.", "Spin–orbit coupling is left out, which can move the gradients at and beside Ir. In our tests it moved some heavy elements' by next to nothing, and Bi's in Bi₂Se₃ by over half.", "The gradients are those of the magnetic state, whose order, uneven filling of the orbitals or slight distortion can give a site a gradient or an asymmetry that the structure's symmetry forbids.", "The remaining notes are on the crystal's structure and ground state.", "r²SCAN can choose the wrong magnetic order, or give one to a crystal that really has none."], "caution": "The crystal's structure or ground state is in some doubt; see the notes after the results.", "values": {"sites": {"Ir": {"isomer_shift_mm_per_s": 0.83, "quadrupole_splitting_mm_per_s": -0.4, "Vzz_1e21_V_per_m2": -2.5, "asymmetry": 0.4, "Vzz_axis": "at 36° to its shortest bond (to Al)", "contact_hyperfine_field_T": null}}}, "structure": {"cell": {"a": 5.88, "b": 6.249, "c": 6.277}, "sites": [["Ti", "2a", 0, 0, 0], ["Ti", "2c", 0.5, 0, 0.5], ["Mn", "4k", 0.25, 0.25, 0.7515], ["Ir", "4k", 0.25, 0.25, 0.2539], ["Ga", "2b", 0, 0.5, 0], ["Al", "2d", 0, 0, 0.5]], "relaxed_in": "r²SCAN", "starting_structure": "a calculated one from the Open Quantum Materials Database"}, "ground_state": {"method": "r²SCAN", "program": "dft", "energy_above_hull_meV_per_atom": 13, "magnetic_order": "antiferromagnetic"}, "notes_on_the_results": {"notes": ["The parameters are for atoms at rest. Velocities are for the γ ray of 73 keV. The splitting has the sign of eQVzz, for the ground level's tabulated quadrupole moment Q of +751 mb (Stone, IAEA, INDC(NDS)-0833, 2021).", "At Ir the calculation gives a contact hyperfine field of size 1.0 T.", "By Löwdin's projections in the DFT code, Ir's d orbitals hold 8.06 electrons, and dxy + dx²−y² − (dxz + dyz)/2 − dz² is +0.01, with z along the axis of Vzz. These counts move charge from anions to cations, so they compare only between sites with like neighbours, and to about 0.03 electron. A positive imbalance makes Vzz more positive, but uneven p orbitals, which aren't counted, often outweigh it.", "The isomer shift is against Ir metal, from the density at the nucleus by a straight line that is fitted to the measured shifts of 7 sites. So few sites make the known error itself unsure, and five of them are complex ions, which we calculated in salts of our own choice.", "The remaining notes are on the crystal's structure and ground state.", "The crystal's relaxation began in space group P-4m2 with 8 atoms in the primitive cell, and didn't keep that symmetry.", "The ground state's band edges weren't searched for again with spin–orbit coupling, so its gap with that may be too wide.", "Calculated moments can open a gap as narrow as this crystal's in one that is really a metal, as r²SCAN's do in TaSe₂, though a real gap may also be wider."]}, "run_times": {"this_property": ["r²SCAN single point with electric field gradients (32 atoms, 192 k-points, spin-polarised): 5.8 min on 16 vCPUs (Intel Xeon).", "r²SCAN single point (32 atoms, 192 k-points, spin-polarised): 2.3 min on 16 vCPUs (AMD EPYC).", "Together these used 2.2 vCPU-hours."]}}